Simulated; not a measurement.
{"formula": "CaNb3O8", "space_group": "Cm", "property": "piezoelectric response", "method": {"name": "PBEsol+U (U = 3.5 eV on Nb), from the Berry phases and stresses of strained cells, the Born charges and the vibrations at Γ, at 0 K, in its magnetic order", "program": "dft", "known_error": "In our tests of r²SCAN on three crystals like wurtzite, d₃₃ was 2 to 20% from the measured one, and a soft crystal's coefficients, or those whose electrons' and atoms' parts largely cancel, can be much further off; none of those tests was on a magnet or was in PBEsol+U."}, "notes": ["The coefficients are the independent ones of one domain, in Voigt's notation, with x along a and y in the plane of a and b. e is for a held strain, and d for a free crystal. Both change sign in the inverted crystal.", "HSE06, or a U, can also open a gap in a crystal that is really a metal, and an insulator's response then doesn't apply to it.", "The remaining notes are on the crystal's structure and ground state.", "Without a U, r²SCAN can turn an insulating oxide or halide with moments into a metal.", "r²SCAN can give a metal moments that are too large, or that the real one lacks, and can choose the wrong order."], "caution": "Some of these results are doubtful; see the notes after them.", "structure": {"cell": {"a": 13.183, "b": 3.917, "c": 6.931, "beta": 105.27}, "sites": [["Ca", "2a", 0, 0, 0], ["Nb", "2a", 0.0973, 0, 0.5838], ["Nb", "2a", 0.2967, 0, 0.0075], ["Nb", "2a", 0.3896, 0, 0.5821], ["O", "2a", 0.0719, 0, 0.3218], ["O", "2a", 0.1514, 0, 0.914], ["O", "2a", 0.2503, 0, 0.6389], ["O", "2a", 0.3388, 0, 0.2988], ["O", "2a", 0.4255, 0, 0.9027], ["O", "2a", 0.5555, 0, 0.6101], ["O", "2a", 0.8161, 0, 0.0097], ["O", "2a", 0.937, 0, 0.62]], "relaxed_in": "r²SCAN", "starting_structure": "a calculated one from the Alexandria database"}, "values": {"largest_longitudinal_e_C_per_m2": 1.42, "largest_longitudinal_d_pC_per_N": null, "largest_shear_d_pC_per_N": null, "size_of_hydrostatic_d_pC_per_N": 5.5, "largest_longitudinal_g_mV_m_per_N": 74.1, "largest_thickness_coupling_k2_percent": 3.5, "largest_shear_thickness_coupling_k2_percent": null, "largest_clamped_film_e31f_C_per_m2": 3.33, "largest_harvesting_figure_GPa": null, "e_C_per_m2": {"e11": 0.51, "e12": 0.11, "e13": 0.59, "e15": -0.21, "e24": -1.48, "e26": 0.18, "e31": -0.28, "e32": -0.28, "e33": -0.59, "e35": 0.0}, "d_pC_per_N": null, "elastic_constants_GPa": {"C11": 223, "C12": 96.2, "C13": 91.6, "C22": 292, "C23": 70.8, "C33": 264, "C44": 14.2, "C55": 24.7, "C66": 31.2, "C15": 12.0, "C25": 6.0, "C35": 31.4, "C46": 5.2}}, "ground_state": {"method": "r²SCAN", "program": "dft", "energy_above_hull_meV_per_atom": 97, "magnetic_order": "ferromagnetic", "kind_of_order_is_decided_in_this_method": false}, "notes_on_the_results": {"notes": ["For one entry of the Born tensor of the site O3, PBEsol+U, on its own structure, gives −3.16 e and HSE06 gives 0.98 e. So large a difference is rare in our runs, and either calculation's Born charges may be far off, as may any figure that rests on them.", "In r²SCAN the gap is under 0.3 eV, so the crystal was relaxed again in PBEsol+U, with a U of 3.5 eV on Nb. These results are for that crystal, and the structure that is given is the one from which it began. The new cell is 0.4% smaller, and its gap on the k-mesh is 1.21 eV. Part of any difference from a crystal whose values are in another functional is then the functional's.", "The longitudinal e is largest in size along (x, y, z) = (−0.16, 0.76, 0.63), at −1.42 C/m². Of that, −0.15 comes from the electrons with the atoms held, and −1.27 from the atoms' shifts, to which the vibration at 50 cm⁻¹ (95% Nb, by kinetic energy) gives −1.64.", "A plate's most nearly longitudinal thickness vibration has a coupling k² of up to 3.5%, with the plate's normal along (x, y, z) = (−0.70, 0.00, 0.71). Along it, the static permittivity with the cell held is 14.9, and the stiffness against stretching is 149 GPa. A shear thickness vibration's k² is too unsure to count as a result, since a small error in the forces would change it by more than a quarter.", "In a film that its substrate holds in the plane, the transverse coefficient e₃₁,f, which is the charge on its faces for a stretch in the plane, is up to 3.33 C/m² in size, with the film's normal along (x, y, z) = (0.04, 0.97, 0.24). With that normal, e₃₁,f is +3.33 C/m² for a stretch along (x, y, z) = (0.14, −0.24, 0.96), against +0.72 for one across that. Of the +3.33, +0.29 comes from the electrons with the atoms held, and +3.04 from the atoms' shifts, to which the vibration at 50 cm⁻¹ (95% Nb, by kinetic energy) gives +4.68. Its square over the permittivity is too unsure to count as a result, since a small error in the forces would change that by more than a quarter.", "The strain coefficients d are too unsure to count one by one, since together they would change by more than a quarter with C₁₁, C₂₂, … C₆₆ each 1 GPa stiffer and the vibrations stiffer by their likely error. Most of that change comes from the vibrations, the lowest of which is at 50 cm⁻¹. So stiffened, the largest longitudinal d would be 30.7 pC/N and the largest shear coefficient would be 77.6 pC/N. A plate's largest voltage coefficient g is less sensitive, and is 74.1 mV m/N in size, with the field along (x, y, z) = (−0.48, −0.48, 0.73). The hydrostatic coefficient, which is the polarisation that an equal pressure on all sides gives, is less sensitive, and is 5.5 pC/N in size.", "Those oversensitive figures came out as follows: the shear k² 15.5%, e₃₁,f²/ε 11.7 GPa, the largest longitudinal d 45.6 pC/N and the largest shear coefficient 116.1 pC/N.", "The crystal has no gap in r²SCAN, and a separate run found one of 0.60 eV in HSE06.", "The remaining notes are on the crystal's structure and ground state.", "The magnetic order is undecided, since the lowest states are too close to rank with confidence.", "The gap depends on the order: in r²SCAN and on the same k-points, another state, with opposed spins and no net moment, has a gap of 0.26 eV."]}, "run_times": {"this_property": ["PBEsol+U single point, 5 runs (12 atoms, spin-polarised): from 9 s (36 k-points, light settings) to 43 s (240 k-points) on 4 vCPUs (AMD EPYC), summing to 97 s.", "PBEsol+U search for the lowest filling of the orbitals, 2 runs (12 atoms, 16 k-points, spin-polarised, light settings): 7 to 29 s each on 4 vCPUs (AMD EPYC).", "PBEsol+U relaxation (12 atoms, 120 k-points, spin-polarised, 8 steps): 19 s on 16 vCPUs (AMD EPYC).", "PBEsol+U single point with band energies, 2 runs (12 atoms, 240 k-points, spin-polarised): 15 s (bands at 27 k-points) and 18 s (bands at 89 k-points) on 16 vCPUs (AMD EPYC).", "PBEsol+U DFPT Γ-point phonons, permittivity and Born charges with their ground state (12 atoms, 128 k-points, further k-points of its own for the field's response, spin-polarised): 94 s on 16 vCPUs (AMD EPYC).", "PBEsol+U DFPT Γ-point phonons with their ground state (12 atoms, 540 k-points, spin-polarised): 4.8 min on 16 vCPUs (AMD EPYC).", "PBEsol+U single point with Berry-phase polarisation, 9 runs (12 atoms, 405 k-points, spin-polarised): 18 to 39 s each on 16 vCPUs (AMD EPYC), summing to 4.3 min.", "Together these used 3.2 vCPU-hours."]}}